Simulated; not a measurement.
{"formula": "Ag6BrCl5", "space_group": "P3m1", "property": "effective masses", "method": {"name": "r²SCAN+rVV10 without spin–orbit coupling or phonons, as the bare bands' conductivity masses, averaged over each edge's carriers at 300 K", "program": "The DFT code and BoltzTraP2 26.3.1", "known_error": "In our tests against HSE06 with spin–orbit coupling, r²SCAN's mean masses were 8% off for the electrons of 12 semiconductors and 13% off for the holes of nine, which were mostly too light."}, "notes": ["A carrier's mass is the harmonic mean over directions.", "The distance to the next band is the least at one k-point, among the states within 0.1 eV of the edge.", "Spin–orbit coupling splits a degenerate valence top, and can make the holes' density-of-states mass lighter.", "The remaining notes are on the crystal's structure and ground state.", "r²SCAN+rVV10 puts Cu's and Ag's filled d levels too high, so such a compound's gap is typically 1 to 2 eV too narrow, and can close."], "caution": "The crystal's structure or ground state is in some doubt; see the notes after the results.", "structure": {"cell": {"a": 4.475, "c": 17.155}, "sites": [["Ag", "1a", 0, 0, 0], ["Ag", "1a", 0, 0, 0.3263], ["Ag", "1a", 0, 0, 0.656], ["Ag", "1b", "1/3", "2/3", 0.1693], ["Ag", "1b", "1/3", "2/3", 0.8092], ["Ag", "1c", "2/3", "1/3", 0.4933], ["Br", "1a", 0, 0, 0.8313], ["Cl", "1a", 0, 0, 0.1657], ["Cl", "1a", 0, 0, 0.4921], ["Cl", "1b", "1/3", "2/3", 0.6477], ["Cl", "1b", "1/3", "2/3", 1.0029], ["Cl", "1c", "2/3", "1/3", 0.3283]], "relaxed_in": "r²SCAN+rVV10", "starting_structure": "a calculated one, made by putting other elements into a structure from the Materials Project or the Crystallography Open Database and relaxing it with the learned potential PET-OMat"}, "values": {"electron_mass_mₑ": 0.3, "electron_masses_by_direction_mₑ": {"in the ab plane": 0.27, "along c": 0.39}, "electron_density_of_states_mass_mₑ": 0.3, "effective_density_of_conduction_states_at_300_K_per_cm3": 4.1e+18, "conduction_bottom_at": "Γ", "distance_to_the_next_conduction_band_eV": 0.64, "hole_mass_mₑ": 1.2, "hole_masses_by_direction_mₑ": {"in the ab plane": 0.98, "along c": 2.1}, "hole_density_of_states_mass_mₑ": 2.8, "effective_density_of_valence_states_at_300_K_per_cm3": 1.2e+20, "valence_top_at": "Γ", "distance_to_the_next_valence_band_eV": 0.0}, "ground_state": {"method": "r²SCAN+rVV10", "program": "dft", "energy_above_hull_meV_per_atom": 81, "magnetic_order": "none"}, "notes_on_the_results": {"notes": ["Two bands meet at the valence top, to within 5 meV.", "The remaining notes are on the crystal's structure and ground state.", "The crystal's relaxation moved far from the starting structure.", "The crystal's strongest bonds, judged by their lengths, formed layers before its relaxation, and now form a three-dimensional network.", "Another structure of this formula, one from Alexandria in space group C2/m, lies 80 meV per atom below the crystal."]}, "run_times": {"this_property": ["r²SCAN+rVV10 single point with band energies, 3 runs (12 atoms, 36 k-points): from 12 s (bands at 27 k-points) to 16 s (bands at 31 k-points) on 4 vCPUs, summing to 42 s.", "r²SCAN+rVV10 single point with band energies, 4 runs (12 atoms, 36 k-points): from 27 s (bands at 185 k-points) to 56 s (bands at 320 k-points) on 16 vCPUs (Intel Xeon), summing to 2.6 min.", "BoltzTraP2, band interpolation and Boltzmann transport (12 atoms, 14 bands, 462 irreducible k-points): 16 s on 4 vCPUs (AMD EPYC).", "Together these used 45 vCPU-minutes."]}}